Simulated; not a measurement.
{"formula": "Se2O5", "space_group": "P2_1/c", "property": "phonon spectrum", "method": {"name": "harmonic phonons by finite displacements in r²SCAN+rVV10", "program": "The DFT code for the forces and phonopy 4.13 for the interpolation, with our own scripts for the force constants and sums", "known_error": "In our tests of r²SCAN on insulators without moments, the highest optical frequency at Γ, without any longitudinal shift, was typically 1.3% from the measured one (91 crystals) and the entropy at 298 K 1.2% (62), with nine in ten within about 6 and 4%, but one soft polar mode was 30% too low."}, "notes": ["The force constants are from frozen waves at 12 distinct wavevectors, on a superlattice that is at least 13 Å across.", "The LO–TO splitting is from Born charges and ε∞ found by perturbation theory with r²SCAN.", "The optical frequencies at Γ are without the shift of the longitudinal modes.", "The sums over the modes are given whether or not the crystal survives to each temperature, and leave out anharmonicity and thermal expansion.", "An instability between the calculated wavevectors could be missed, as could a weak one to a uniform strain.", "The Debye temperature is that of a Debye spectrum with the same mean frequency, and can lie far from the usual one, which rests on the sound waves.", "Wavevectors q are in the reciprocal axes of the conventional cell.", "The remaining notes are on the crystal's structure and ground state.", "The gap in r²SCAN+rVV10 is typically 20 to 30% too narrow, by our tests."], "caution": "Some of these results are doubtful; see the notes after them.", "values": {"has_imaginary_modes": null, "highest_frequency_cm-1": 1030, "optical_frequencies_at_gamma_cm-1": [19, 27, 37, 40, 51, 68, 72, 78, 84, 94, 94, 97, 97, 102, 102, 116, 125, 125, 129, 130, 131, 145, 161, 170, 172, 208, 211, 217, 230, 231, 233, 239, 242, 243, 243, 251, 251, 265, 276, 278, 281, 306, 311, 313, 328, 365, 371, 375, 377, 393, 398, 400, 402, 452, 459, 472, 473, 473, 479, 507, 512, 609, 609, 668, 677, 699, 702, 723, 757, 904, 905, 915, 920, 952, 953, 954, 969, 997, 999, 999, 1002], "highest_longitudinal_frequency_at_gamma_cm-1": 1030, "frequencies_at_zone_boundary_cm-1": {"q = (0, 0, 1/2)": [18, 18, 22, 22, 26, 26, 58, 58, 64, 64, 80, 80, 92, 92, 98, 98, 101, 101, 119, 119, 127, 127, 130, 130, 152, 152, 170, 170, 211, 211, 228, 228, 239, 239, 242, 242, 243, 243, 252, 252, 277, 277, 292, 292, 314, 314, 335, 335, 369, 369, 376, 376, 398, 398, 401, 401, 458, 458, 473, 473, 476, 476, 512, 512, 609, 609, 682, 682, 715, 715, 759, 759, 910, 910, 922, 922, 952, 952, 968, 968, 997, 997, 1003, 1003], "q = (1/2, 0, 0)": [29, 33, 42, 44, 49, 61, 71, 72, 77, 78, 79, 85, 86, 102, 104, 104, 116, 116, 123, 124, 132, 133, 133, 135, 142, 155, 176, 176, 211, 213, 215, 220, 222, 229, 239, 240, 240, 242, 245, 252, 264, 273, 276, 276, 300, 304, 309, 318, 367, 371, 374, 375, 384, 392, 394, 396, 423, 427, 456, 457, 493, 498, 530, 531, 610, 611, 660, 668, 681, 695, 705, 712, 903, 904, 909, 910, 955, 955, 957, 961, 1012, 1017, 1018, 1028], "q = (0, 1/2, 1/2)": [34, 34, 40, 40, 45, 45, 58, 58, 72, 72, 78, 78, 81, 81, 92, 92, 117, 117, 118, 118, 140, 140, 142, 142, 159, 159, 166, 166, 213, 213, 218, 218, 234, 234, 247, 247, 258, 258, 276, 276, 283, 283, 292, 292, 319, 319, 326, 326, 369, 369, 370, 370, 392, 392, 392, 392, 469, 469, 470, 470, 503, 503, 504, 504, 635, 635, 664, 664, 723, 723, 762, 762, 908, 908, 925, 925, 950, 950, 974, 974, 998, 998, 999, 999], "q = (0, 1/2, 0)": [35, 35, 43, 43, 45, 45, 57, 57, 66, 66, 74, 74, 82, 82, 96, 96, 117, 117, 121, 121, 138, 138, 147, 147, 160, 160, 166, 166, 211, 211, 217, 217, 237, 237, 243, 243, 251, 251, 273, 273, 285, 285, 293, 293, 314, 314, 335, 335, 357, 357, 379, 379, 392, 392, 393, 393, 466, 466, 472, 472, 502, 502, 505, 505, 636, 636, 664, 664, 721, 721, 762, 762, 907, 907, 926, 926, 950, 950, 974, 974, 998, 998, 999, 999], "q = (1/2, 0, 1/2)": [38, 38, 43, 43, 58, 58, 70, 70, 76, 76, 80, 80, 99, 99, 103, 103, 114, 114, 121, 121, 129, 129, 138, 138, 146, 146, 176, 176, 212, 212, 219, 219, 226, 226, 241, 241, 244, 244, 252, 252, 274, 274, 285, 285, 293, 293, 314, 314, 368, 368, 374, 374, 388, 388, 394, 394, 425, 425, 456, 456, 495, 495, 531, 531, 611, 611, 670, 670, 688, 688, 705, 705, 906, 906, 907, 907, 955, 955, 959, 959, 1013, 1013, 1024, 1024], "q = (1/2, 1/2, 1/2)": [46, 46, 60, 60, 65, 65, 69, 69, 78, 78, 82, 82, 94, 94, 106, 106, 119, 119, 126, 126, 138, 138, 140, 140, 160, 160, 167, 167, 205, 205, 208, 208, 232, 232, 241, 241, 253, 253, 273, 273, 280, 280, 283, 283, 312, 312, 319, 319, 366, 366, 368, 368, 388, 388, 390, 390, 442, 442, 443, 443, 520, 520, 521, 521, 630, 630, 643, 643, 709, 709, 729, 729, 906, 906, 915, 915, 952, 952, 965, 965, 1016, 1016, 1017, 1017], "q = (1/2, 1/2, 0)": [51, 51, 54, 54, 63, 63, 68, 68, 77, 77, 82, 82, 92, 92, 106, 106, 124, 124, 127, 127, 136, 136, 143, 143, 161, 161, 167, 167, 205, 205, 209, 209, 234, 234, 238, 238, 245, 245, 268, 268, 279, 279, 289, 289, 308, 308, 326, 326, 357, 357, 374, 374, 388, 388, 390, 390, 440, 440, 444, 444, 519, 519, 522, 522, 630, 630, 643, 643, 706, 706, 731, 731, 905, 905, 915, 915, 952, 952, 965, 965, 1015, 1015, 1018, 1018]}, "dispersion_cm-1": {"(ζ, 0, 0)": {"ζ = 0": [0, 0, 0, 19, 27, 37, 40, 51, 68, 72, 78, 84, 94, 94, 97, 97, 102, 103, 116, 125, 125, 129, 130, 131, 145, 161, 170, 172, 208, 211, 217, 230, 231, 233, 239, 242, 243, 243, 251, 251, 265, 276, 278, 281, 306, 311, 314, 328, 365, 371, 376, 377, 394, 398, 400, 402, 452, 459, 472, 473, 473, 479, 512, 520, 609, 609, 668, 677, 701, 702, 723, 757, 904, 905, 915, 920, 952, 953, 956, 969, 997, 999, 999, 1028], "ζ = 1/4": [19, 23, 33, 37, 47, 53, 54, 60, 75, 76, 77, 85, 90, 100, 104, 106, 109, 110, 119, 123, 125, 128, 130, 134, 139, 157, 173, 174, 209, 212, 216, 225, 226, 231, 239, 241, 241, 242, 247, 252, 265, 275, 277, 279, 303, 308, 311, 322, 366, 371, 375, 376, 390, 393, 396, 398, 434, 439, 462, 464, 487, 492, 525, 526, 609, 610, 664, 673, 690, 698, 717, 727, 904, 905, 911, 914, 954, 954, 957, 962, 1006, 1009, 1015, 1028], "ζ = 1/2": [29, 33, 42, 44, 49, 61, 71, 72, 77, 78, 79, 85, 86, 102, 104, 104, 116, 116, 123, 124, 132, 133, 133, 135, 142, 155, 176, 176, 211, 213, 215, 220, 222, 229, 239, 240, 240, 242, 245, 252, 264, 273, 276, 276, 300, 304, 309, 318, 367, 371, 374, 375, 384, 392, 394, 396, 423, 427, 456, 457, 493, 498, 530, 531, 610, 611, 660, 668, 681, 695, 705, 712, 903, 904, 909, 910, 955, 955, 957, 961, 1012, 1017, 1018, 1028]}, "(0, ζ, 0)": {"ζ = 0": [0, 0, 0, 19, 27, 37, 40, 51, 68, 72, 78, 84, 94, 95, 97, 97, 102, 102, 116, 125, 127, 129, 131, 133, 145, 161, 170, 173, 208, 217, 227, 231, 233, 239, 242, 242, 243, 243, 251, 265, 265, 278, 281, 303, 311, 313, 328, 337, 365, 373, 375, 377, 393, 398, 400, 403, 452, 459, 472, 473, 478, 499, 507, 512, 609, 652, 668, 677, 699, 702, 757, 766, 904, 905, 920, 934, 952, 953, 954, 978, 997, 999, 1001, 1002], "ζ = 1/4*": [11, 12, 36, 44, 44, 47, 54, 54, 57, 69, 69, 79, 83, 88, 96, 97, 115, 116, 118, 124, 130, 133, 136, 142, 150, 160, 165, 171, 211, 212, 221, 229, 234, 237, 240, 246, 251, 251, 264, 265, 270, 284, 292, 300, 310, 311, 330, 334, 363, 367, 376, 378, 391, 395, 396, 398, 458, 465, 470, 473, 490, 501, 506, 509, 619, 652, 655, 681, 706, 712, 759, 764, 905, 906, 922, 931, 948, 952, 964, 978, 997, 998, 999, 1001], "ζ = 1/2": [35, 35, 43, 43, 45, 45, 57, 57, 66, 66, 74, 74, 82, 82, 96, 96, 117, 117, 121, 121, 138, 138, 147, 147, 160, 160, 166, 166, 211, 211, 217, 217, 237, 237, 243, 243, 251, 251, 273, 273, 285, 285, 293, 293, 314, 314, 335, 335, 357, 357, 379, 379, 392, 392, 393, 393, 466, 466, 472, 472, 502, 502, 505, 505, 636, 636, 664, 664, 721, 721, 762, 762, 907, 907, 926, 926, 950, 950, 974, 974, 998, 998, 999, 999]}, "(0, 0, ζ)": {"ζ = 0": [0, 0, 0, 19, 27, 37, 40, 51, 68, 72, 78, 84, 94, 94, 97, 97, 102, 103, 116, 125, 125, 129, 130, 131, 145, 161, 170, 172, 208, 211, 227, 230, 231, 233, 241, 243, 243, 251, 251, 254, 276, 278, 281, 306, 311, 312, 328, 342, 365, 371, 376, 377, 397, 398, 400, 402, 457, 459, 472, 473, 473, 479, 511, 512, 609, 609, 677, 691, 702, 723, 757, 761, 905, 915, 920, 923, 952, 953, 967, 969, 997, 999, 999, 1005], "ζ = 1/4*": [9, 11, 22, 22, 27, 30, 42, 56, 67, 73, 75, 84, 93, 93, 97, 97, 101, 103, 117, 123, 126, 129, 129, 131, 147, 158, 170, 171, 210, 212, 228, 229, 234, 236, 241, 242, 242, 248, 251, 253, 276, 278, 284, 301, 312, 313, 330, 340, 366, 373, 373, 377, 397, 399, 399, 402, 457, 459, 472, 473, 474, 478, 511, 512, 609, 609, 678, 687, 707, 721, 758, 760, 907, 913, 921, 922, 952, 953, 967, 969, 997, 998, 1001, 1004], "ζ = 1/2": [18, 18, 22, 22, 26, 26, 58, 58, 64, 64, 80, 80, 92, 92, 98, 98, 101, 101, 119, 119, 127, 127, 130, 130, 152, 152, 170, 170, 211, 211, 228, 228, 239, 239, 242, 242, 243, 243, 252, 252, 277, 277, 292, 292, 314, 314, 335, 335, 369, 369, 376, 376, 398, 398, 401, 401, 458, 458, 473, 473, 476, 476, 512, 512, 609, 609, 682, 682, 715, 715, 759, 759, 910, 910, 922, 922, 952, 952, 968, 968, 997, 997, 1003, 1003]}}, "density_of_states": {"bin_width_cm-1": 100, "percent_of_modes": [17, 16, 19, 14, 6, 4, 5, 4, 0, 10, 4]}, "mean_frequency_cm-1": 379, "mean_frequency_by_element_cm-1": {"Se": 269, "O": 423}, "debye_temperature_of_the_mean_frequency_K": 727, "widest_gap_cm-1": 137, "branch_groups": [{"branches": 28, "range_cm-1": [0, 176], "kinetic_energy_percent": {"O": 54, "Se": 46}}, {"branches": 20, "range_cm-1": [205, 342], "kinetic_energy_percent": {"O": 79, "Se": 21}}, {"branches": 8, "range_cm-1": [357, 403], "kinetic_energy_percent": {"O": 63, "Se": 37}}, {"branches": 8, "range_cm-1": [423, 531], "kinetic_energy_percent": {"O": 90}}, {"branches": 8, "range_cm-1": [609, 766], "kinetic_energy_percent": {"O": 86, "Se": 14}}, {"branches": 4, "range_cm-1": [903, 934], "kinetic_energy_percent": {"O": 90, "Se": 10}}, {"branches": 4, "range_cm-1": [949, 978], "kinetic_energy_percent": {"O": 76, "Se": 24}}, {"branches": 4, "range_cm-1": [997, 1030], "kinetic_energy_percent": {"O": 83, "Se": 17}}], "zero_point_energy_meV_per_atom": 70.4, "vibrational_free_energy_meV_per_atom": {"50 K": 70, "100 K": 67, "200 K": 54, "298 K": 34, "600 K": -64, "1000 K": -247}, "vibrational_entropy_J_per_K_mol_atoms": {"50 K": 3.1, "100 K": 8.0, "200 K": 16.6, "298 K": 23.3, "600 K": 37.8, "1000 K": 49.8}, "isochoric_heat_capacity_J_per_K_mol_atoms": {"50 K": 4.9, "100 K": 9.5, "200 K": 15.3, "298 K": 18.5, "600 K": 22.6, "1000 K": 24.0}, "isochoric_specific_heat_at_298_K_J_per_g_K": 0.544, "mean_on_site_force_constant_N_per_m": {"Se": 667, "O": 253}, "rms_displacement_along_one_axis_at_298_K_Å": null, "rms_displacement_along_one_axis_at_0_K_Å": null, "rms_displacement_by_axis_at_298_K_Å": null}, "structure": {"cell": {"a": 4.494, "b": 6.956, "c": 13.59, "beta": 92.37}, "sites": [["Se", "4e", 0.0015, 0.2033, 0.1291], ["Se", "4e", 0.1483, 0.2483, 0.8618], ["O", "4e", 0.2082, 0.6098, 0.8777], ["O", "4e", 0.2073, 0.154, 0.0384], ["O", "4e", 0.2062, 0.7567, 0.6408], ["O", "4e", 0.2332, 0.5167, 0.3446], ["O", "4e", 0.2476, 0.2103, 0.2294]], "relaxed_in": "r²SCAN+rVV10", "starting_structure": "a measured one from the Crystallography Open Database"}, "ground_state": {"method": "r²SCAN+rVV10", "program": "dft", "energy_above_hull_meV_per_atom": 81, "magnetic_order": "none"}, "notes_on_the_results": {"notes": ["No mode is imaginary at the wavevectors that were calculated. Between them the interpolation dips to 8i cm⁻¹ in a few modes, which is probably its own error.", "The zone's boundary is listed only where a wave doubles the cell. The softest mode there has 64% of its kinetic energy on Se and 36% on O. O moves furthest.", "The displacements are unsettled and may be far off, and the sums at 50 to 200 K are less sure than the rest, since they rest on the longest waves, which the interpolation makes too soft.", "A mode at Γ or on the zone's boundary is too soft, beside the calculation's noise, to be sure of its frequency or that it's real.", "The dispersion's lines are in the reciprocal axes of the conventional cell, and run from Γ up to the wave that doubles the primitive cell. A point with * is interpolated, which is least sure for the lowest branches, and can make a real mode imaginary. At ζ = 0 the longitudinal modes have their shift for that direction. Here the interpolation may well make the lowest modes too soft.", "The remaining notes are on the crystal's structure and ground state.", "Learned potentials relaxed some other structures of this formula and put them higher, and DFT didn't calculate them, so one may still be lower."]}, "run_times": {"this_property": ["r²SCAN+rVV10 single point, 275 runs: from 9 s (28 atoms, 32 k-points) to 95 s (112 atoms, 2×2×2 k-mesh) on 16 vCPUs (AMD EPYC), summing to 2.4 h.", "r²SCAN DFPT permittivity and Born charges with their ground state (28 atoms, 24 k-points, further k-points of its own for the field's response): 5 s on one H100 GPU.", "phonopy, phonon spectrum and thermal properties from given force constants (28 atoms): 23 s on 4 vCPUs (Intel Xeon).", "phonopy, phonon density of states from given force constants (28 atoms): 6 s on 4 vCPUs (Intel Xeon).", "phonopy, phonon dispersion from given force constants (28 atoms): 2 s on 4 vCPUs (Intel Xeon).", "Together these used 39 vCPU-hours and 5 s of an H100."]}}